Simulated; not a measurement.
{"formula": "Rb2PmUTe4", "space_group": "P2/m", "property": "relaxed structure and formation energy", "method": {"name": "r²SCAN+rVV10", "program": "our DFT code", "known_error": "On compounds of Pa to Cm in our tests, with or without rVV10, it missed over 50 measured formation enthalpies by 0.07 to 0.08 eV per atom and 147 volumes by 2.2% on average. Its competing phases and elements may have used any of our builds. Put on one zero, their energies agreed within 0.13 meV per atom in nine of ten, but about one magnetic run in fifty ended in another state."}, "notes": ["A learned potential took the relaxation's first steps, and DFT finished it. No distortion of lower symmetry was looked for, except any that an order of spins or orbitals brings, so the crystal may be unstable against one.", "The values with spin–orbit coupling rest on a further run, with no atom moved and the spins started along c. All the others leave it out. With Pa to Cm we haven't tested the coupling's effect on the formation energy against measurement, and it can differ much between functionals and between programs.", "The hull is built from a list of measured and predicted phases of these elements, in the same method. Most of those were relaxed by a learned potential and then loosely by DFT, which in a few left the potential's cell as it was.", "The density takes Pm's mass number as 145.", "A label such as Rb1 counts that element's sites, in the structure's order.", "The formation energy is relative to bcc Rb, double hcp Pm, α-U and trigonal Te.", "Our list of phases has no other structure of this formula, so none was compared.", "Pm is calculated as trivalent, with its 4f electrons held in the core, so their moment and levels are left out. Its PAW file is pslibrary's, regenerated with an added f projector that was set by agreement with VASP.", "Holding 4f in the core leaves false steps in formation energy from one lanthanide to the next. The energy above the hull mostly cancels these steps. A frozen 4f shell overstates the lanthanides' contraction. In our r²SCAN tests against measured cells, insulators' volumes were typically 2% too large with Pr or Nd and 1 to 2% too small with Dy to Tm, against 0.5% too large with Y, La or Lu.", "A partly filled 5f shell has several states in r²SCAN, and a calculation can end in one that is up to 0.1 eV per atom above the lowest, with another gap and another ranking of the magnetic orders.", "The moments on uranium are the spins alone, without the orbital moment, which opposes the spin and is usually as large or larger. The real moments on uranium, and their order, may be quite different, or they may vanish.", "In our tests on compounds of Th, Pa and U, spin–orbit coupling's change in the formation energy was up to 0.08 eV per atom more positive in VASP than in our DFT code.", "Without spin–orbit coupling, a narrow gap in r²SCAN+rVV10 of a compound of Sb, Te, Hg or Tl can be too wide as well as too narrow.", "Its values with spin–orbit coupling are our DFT code's without it, plus the changes that VASP finds in r²SCAN, since our DFT code can't add it with our PAW files that hold 4f electrons in the core.", "r²SCAN+rVV10 can choose the wrong magnetic order, or give one to a crystal that really has none."], "caution": "Some of these results are doubtful; see the notes after them.", "values": {"formation_energy_eV_per_atom": -1.459, "energy_above_hull_meV_per_atom": 0, "band_gap_eV": 0.29, "gap_is_direct": true, "least_direct_gap_eV": 0.29, "density_g_per_cm3": 5.7, "volume_Å3_per_atom": 38.73, "magnetic_order_without_4f_moments": "ferromagnetic", "kind_of_order_is_decided_in_this_method": false, "net_moment_without_4f_moments_μB_per_formula_unit": 3.0, "dimensions_of_bonding": 3, "is_polar": false, "nearest_neighbours_Å": {"Pm–Te": 3.17, "U–Te": 3.19, "Rb–Te": 3.62}, "neighbours": {"Rb1": "6 Te at 3.62 Å [RbTe₆ octahedron, angles 78 to 102°]", "Rb2": "6 Te at 3.64 Å [RbTe₆ octahedron, angles 79 to 101°]", "Pm": "6 Te (2 at 3.17 and 4 at 3.18 Å) [PmTe₆ octahedron]", "U": "6 Te at 3.19 Å [UTe₆ octahedron]", "Te1": "2 Pm at 3.18 Å, 1 U at 3.19 Å and 3 Rb (1 at 3.62 and 2 at 3.64 Å)", "Te2": "1 Pm at 3.17 Å, 2 U at 3.19 Å and 3 Rb (2 at 3.62 and 1 at 3.64 Å)"}, "lowest_mixture_of_other_formulas": [{"formula": "RbPmTe2", "space_group": "R-3m", "share_of_atoms": 0.5, "formation_energy_eV_per_atom": -1.67, "structure_is_by_analogy": true}, {"formula": "RbUTe2", "space_group": "R-3m", "share_of_atoms": 0.5, "formation_energy_eV_per_atom": -1.246, "structure_is_from": "Alexandria"}], "energy_above_that_mixture_meV_per_atom": -1}, "structure": {"cell": {"a": 7.973, "b": 4.602, "c": 8.852, "beta": 107.44}, "sites": [["Rb", "1a", 0, 0, 0], ["Rb", "1e", 0.5, 0.5, 0], ["Pm", "1f", 0, 0.5, 0.5], ["U", "1g", 0.5, 0, 0.5], ["Te", "2m", 0.2342, 0, 0.707], ["Te", "2n", 0.2624, 0.5, 0.2924]], "relaxed_in": "r²SCAN+rVV10", "before_relaxation": {"source": "a calculated one from the Alexandria database", "space_group": "P2/m", "cell": {"a": 7.943, "b": 4.593, "c": 8.985, "beta": 107.18}, "sites": [["Rb", "1a", 0, 0, 0], ["Rb", "1e", 0.5, 0.5, 0], ["Pm", "1f", 0, 0.5, 0.5], ["U", "1g", 0.5, 0, 0.5], ["Te", "2m", 0.2372, 0, 0.7042], ["Te", "2n", 0.2688, 0.5, 0.2976]]}}, "notes_on_the_results": {"notes": ["Through its 6 Te, Pm shares edges with 2 Pm and 4 U. Through its 6 Te, U shares edges with 4 Pm and 2 U. That count leaves out Rb.", "Promethium and uranium have no stable isotopes, so this crystal is radioactive.", "The magnetic order is undecided, since the lowest states are too close to rank with confidence.", "The gap depends on the order: in r²SCAN+rVV10 and on the same k-points, another state, with opposed spins and no net moment, has a gap that is 0.07 eV wider.", "The magnetic order is in doubt, since the runs that ranked the orders may have filled the orbitals differently.", "The band gap is direct, at the zone-boundary point k = (0.5, 0.5, −0.5). Both edges of the gap belong to the majority spin. Spin–orbit coupling, which is left out, splits the 5f bands of uranium, and may change the band gap markedly. Here k is in the reciprocal axes of the conventional cell.", "In VASP's r²SCAN, any gap with spin–orbit coupling is at most 0.05 eV. That doesn't show what the gap in our DFT code's r²SCAN+rVV10 would be with the coupling."]}, "run_times": {"relaxation_and_ground_state": ["The learned potential PET-OMat, first guess at the structure, which DFT may not use (8 atoms): 7 s on 4 vCPUs (Intel Xeon).", "Our DFT code, r²SCAN+rVV10 single point, 3 runs (8 atoms, spin-polarised): from 2.1 min (72 k-points, light settings) to 4.7 min (32 k-points) on 4 vCPUs (Intel Xeon), summing to 9.4 min.", "Our DFT code, r²SCAN+rVV10 single point, 12 runs (spin-polarised): from 29 s (8 atoms, 80 k-points, light settings) to 12 min (16 atoms, 40 k-points, light settings) on 16 vCPUs, summing to 40 min.", "Our DFT code, r²SCAN+rVV10 relaxation, 2 runs (8 atoms, spin-polarised): 2.1 min (72 k-points, 6 steps) and 3.8 min (140 k-points, 3 steps) on 16 vCPUs (AMD EPYC).", "Our DFT code, r²SCAN+rVV10 relaxation (16 atoms, 70 k-points, spin-polarised, 2 steps): 7.5 min on 32 vCPUs (Intel Xeon).", "Our DFT code, r²SCAN+rVV10 single point (8 atoms, 72 k-points, light settings): 29 s on 4 vCPUs (Intel Xeon).", "Our DFT code, r²SCAN+rVV10 relaxation, with its SCF unconverged, 2 runs (spin-polarised): 69 s (8 atoms, 140 k-points) and 4.7 min (16 atoms, 70 k-points) on 16 vCPUs.", "Our DFT code, r²SCAN+rVV10 single point with band energies, 2 runs (8 atoms, 140 k-points, spin-polarised): 3.7 min (bands at 23 k-points) and 3.8 min (bands at 133 k-points) on 16 vCPUs."]}}